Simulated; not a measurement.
{"film": "amorphous In–Zn oxide (In:Zn = 5:1)", "defect": "an oxygen vacancy", "method": "Plane-wave PAW DFT in VASP 6.6.1, with the potentials In_d, Ga_d_GW, Zn, O and H, at 450 eV, in a periodic amorphous cell of about 72 metal atoms, made self-consistent at the one k-point (¼, ¼, ¼). Each run begins with a rough one in PBEsol, which in a charged cell gives a BRMIX warning, as it starts from neutral atoms. Every run is a single point at a structure that r²SCAN relaxed in our DFT code, in a cell that a learned potential had quenched. A defect's structure is a minimum from a search about one site. It needn't be the lowest there, nor its charge the stable one. The cell has one defect for about 100 O, and a uniform background cancels any charge. Its O are matched to the perfect film's by the least movement, which also names any vacant site, and a distance from the defect is from the nearest of that site and its H. r²SCAN and LAK are meta-GGAs, and HSE06 is a screened hybrid. A shift is a core electron's binding energy, as XPS sees it, less its element's mean in the perfect cell. An initial-state shift has no hole, and is that of the depth of r²SCAN's 1s level, for the metals too. A shift with the hole comes from the cost in total energy of taking an electron from one atom's O 1s, In 3d, Ga 2p or Zn 2p shell and out of the cell, while the valence electrons relax, without spin, and the atoms and the other core electrons are held. That cost less the 1s level's depth is set against its mean over eight O, or two atoms of that metal, drawn at random from the perfect cell, and the difference is added to the initial-state shift. A defect's cell is aligned with the perfect one on the levels of the half of the atoms that lie furthest from the defect. The atoms described are any hydroxyl's O, the nearest metal to any H on metal and, where electrons are trapped, the nearby metal or pair of metals whose spheres gain most s electrons in r²SCAN. Beside an H, those must also match the metals that hold the electrons in our DFT code. If that leaves no O or no metal, the most changed one is added, which is that within 4 Å whose 1s level the defect moves most, up or down. In, Ga and Zn count as bonded to O within 2.65, 2.35 and 2.5 Å, and to H within 2.45, 2.2 and 2.25, and H to O within 1.3.", "film's_making": "The film is modelled by 7 cubic, periodic and stoichiometric cells of 174 atoms, with no surface and no hydrogen of their own. A learned potential cooled each from a melt, at 30 K/ps from 1,900 to 700 K, at no pressure. Most compositions were cooled more slowly, but those like this one then tend to crystallise. 1 more of this film's cells was dropped for beginning to crystallise. r²SCAN relaxed the cells to zero pressure, though a cube keeps a shear stress of about 1 GPa, and aged them: it put a vacancy (neutral, and +2) or a proton at each O, or a hydride beside each metal atom, relaxed, undid that and relaxed again, and kept any form that was over 0.04 eV lower with no O–O or metal–metal bond. A wider search can still find lower ones. A sputtered or ALD film isn't made so, and its structure may differ.", "known_errors": "An initial-state shift can have the wrong sign beside a defect: in our first 450 or so defects, r²SCAN's hole added 0.4 to 1.0 eV at a hydroxyl, and took 0.3 to 1.0 eV from a metal with trapped electrons, 0.2 ± 0.1 from a hydride's metal and 0.1 ± 0.2 from an O beside a vacancy. Beside a charged defect that was alone, with no free carriers, the shifts would be roughly 0.2 eV higher for each positive charge and lower for each negative one, which can be 100% of them, and that isn't added. The few drawn atoms leave the zero of the shifts with a hole unsure by about 0.04 eV, or 8% of a shift of 0.5 eV. In five defects' cells, a cutoff of 600 eV or four k-points moved r²SCAN's shifts by at most 0.01 eV, or 2% of their mean size. Between gases, such shifts were within about 5% of those of PySCF with all electrons, though each metal had only two or three gases. No larger cell was tried, and no second code has repeated a film.", "lab_check": "Against hydroxyls' measured O 1s shifts in eight crystalline hydroxides and oxyhydroxides, r²SCAN's were 14% (0.16 eV) off on average, mostly too small, which passes our bar of 25%. LAK's and HSE06's were 12% off. In amorphous InGaZnO₄, ZnGa₂O₄ and ZnAl₂O₄, seven separations of O 1s from a metal's line, less the same in that metal's own oxide, were 92% (0.23 eV) off in r²SCAN, which misses that bar, though the sources themselves scatter by 0.1 to 0.3 eV. The shifts of metal–metal bonds in GaSe and InSe had the right sign and were 33% too small, but are too few for a test. No shift at a vacancy or a hydride was checked.", "series": "XPS shifts: oxygen vacancies in amorphous In–Zn oxide (In:Zn = 5:1)", "cell": {"name": "cell 5, site 156", "atoms_with_no_defect": "In60 Zn12 O102", "side_Å": 13.24, "film's_density_g/cm³": 6.63}, "charge": "+2", "metals_about_the_vacant_site_in_the_perfect_film": "In3", "atoms_within_4_Å_of_the_defect_or_described_below,_by_their_numbers_in_this_cell,_xyz_in_Å": "the vacant site: 0.00 0.00 0.00; O 94: -0.13 -1.08 -1.42; In 0: -0.75 -1.87 0.44; O 135: 0.20 -0.86 1.91; In 25: 0.03 0.97 -1.91; In 55: -0.33 1.12 2.45; O 124: -2.38 0.45 -1.76; Zn 63: 2.05 -1.08 1.98; O 77: 2.04 1.78 -1.46; O 78: 0.61 2.78 1.33; O 116: 3.01 0.39 1.09; O 136: -2.30 0.68 2.24; O 137: -2.81 -2.21 0.32; O 170: -0.20 3.01 -2.13; O 139: -0.35 -3.67 -0.55; In 33: 2.92 2.33 0.42; In 36: -1.71 -1.20 -3.15; O 123: -2.50 2.95 0.26; O 167: -0.30 0.28 -3.88; O 166: 3.20 -2.23 0.88", "about_this_form": ["A wider search in r²SCAN has since found a lower form at this site and charge."], "atoms": [{"line": "O 1s of atom 135", "is": "the most changed O within 4 Å", "neighbours_(and_how_many_O_each_metal_has)": "Zn at 1.86 Å (4 O), In at 2.03 Å (5 O), In at 2.12 Å (5 O)", "from_the_defect_Å": 2.11, "in_the_perfect_film": "Zn at 1.89 Å (4 O), In at 2.13 Å (6 O), In at 2.19 Å (6 O), In at 2.23 Å (5 O)", "moved_from_there_Å": 0.56, "initial-state_shift_in_r²SCAN_eV": 0.48, "of_which_the_change_from_the_perfect_film_eV": 0.47, "shift_with_the_hole_eV": {"r²SCAN": 0.63, "LAK": 0.63, "HSE06": 0.64}}, {"line": "In 3d of atom 25", "is": "the most changed metal within 4 Å", "neighbours": "O at 2.07, 2.11, 2.11, 2.21 and 2.47 Å; nearest metal In at 3.05 Å", "from_the_defect_Å": 2.14, "in_the_perfect_film": "O at 2.03, 2.05, 2.12, 2.31 and 2.39 Å; nearest metal In at 3.22 Å", "moved_from_there_Å": 0.32, "initial-state_shift_in_r²SCAN_eV": 0.68, "of_which_the_change_from_the_perfect_film_eV": 0.48, "shift_with_the_hole_eV": {"r²SCAN": 0.58, "LAK": 0.57, "HSE06": 0.65}}], "other_atoms_within_4_Å": {"columns": "the atom (and its neighbours), its distance from the defect in Å, its initial-state shift in r²SCAN, and the change in that from the perfect film, in eV", "rows": ["O 94 (In4) 1.79 0.31 0.12", "In 0 (5 O, was 6 O) 2.06 0.08 0.08", "In 55 (5 O) 2.71 0.42 0.43", "O 124 (In4) 3.00 -0.02 -0.04", "Zn 63 (4 O) 3.05 0.09 -0.01", "O 77 (In4) 3.07 0.38 0.23", "O 78 (In4) 3.15 0.41 0.04", "O 116 (In3Zn) 3.22 -0.03 0.09", "O 136 (In3) 3.28 -0.24 0.29", "O 137 (In4) 3.59 0.43 0.40", "O 170 (In3) 3.70 0.33 0.15", "O 139 (In4, was In3) 3.73 0.09 0.43", "In 33 (6 O) 3.76 -0.04 0.07", "In 36 (6 O) 3.78 -0.23 -0.01", "O 123 (In3) 3.87 -0.62 -0.10", "O 167 (In4) 3.90 -0.07 -0.06", "O 166 (In3Zn) 4.00 0.11 0.17"]}, "initial-state_shifts_in_r²SCAN_of_the_cell's_101_O": {"mean_change_from_the_perfect_film_of_the_13_within_4_Å_eV": 0.17, "greatest_eV": {"here": 0.92, "at_the_same_sites_in_the_perfect_film": 0.92}, "number_over_+0.8_eV": {"here": 1, "at_the_same_sites_in_the_perfect_film": 1}}, "rough_addition_to_the_shifts_beside_the_defect_if_it_were_alone,_with_no_background_or_free_carriers,_as_a_point_charge_in_the_film's_calculated_static_permittivity_eV": 0.33, "mean_seconds_for_one_hole_on_16_vCPUs,_with_the_last_two_starting_from_r²SCAN's_orbitals": {"the start in PBEsol": 270, "r²SCAN": 392, "LAK": 540, "HSE06": 2948}, "run_times": ["r²SCAN ground state, with core levels and field gradients, in VASP, 2 runs (173 to 174 atoms): 475 to 566 s each on 16 vCPUs (AMD EPYC).", "single points with a core hole in r²SCAN, then LAK, then HSE06, in VASP, 2 runs (173 atoms): 3,094 to 5,213 s each on 16 vCPUs (AMD EPYC).", "LAK ground state, with core levels and field gradients, in VASP (173 atoms): 677 s on 16 vCPUs (Intel Xeon).", "HSE06 ground state, with core levels and field gradients, in VASP (173 atoms): 3,759 s on 16 vCPUs (AMD EPYC)."]}